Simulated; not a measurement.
{"formula": "FeGe(BO3)2", "space_group": "P-1", "property": "electronic permittivity and Born charges", "method": {"name": "HSE06 perturbation theory, with the ions held, on the structure from r²SCAN+U (U = 2.5 eV on Fe), in its magnetic order", "program": "dft", "known_error": "In our tests of HSE06 on 15 magnetic insulators, beside four in which it gave no value or didn't finish, the electronic permittivity was typically 6% from the measured one, and no crystal's mean error was much over 10%, except in two compounds of Eu, whose values were 20 and 51% too high."}, "notes": ["The indices and the reflectance, at normal incidence, hold well below the gap and above the vibrations, and the polarisability is by Clausius and Mossotti's relation. A single permittivity is a mean over directions, and the single index and the reflectance follow from the mean electronic permittivity. The principal indices are listed lowest first, and the birefringence is their spread.", "Tensors have x along a and y in the plane of a and b, and a Born tensor is that of the atom at its site's listed position, with a row for each direction of the field. An element's sites are numbered in the structure's order.", "The structure's stability wasn't tested in HSE06.", "The remaining notes are on the crystal's structure and ground state.", "The crystal's structure is within 0.1 Å of space group R-3.", "In our tests on oxides, the gap in r²SCAN with a U missed measured ones by 0.5 eV on average, and was about as often too wide as too narrow.", "r²SCAN+U can choose the wrong magnetic order, or give one to a crystal that really has none.", "With a U, an order of the d orbitals can distort a crystal far more than it really does."], "values": {"electronic_permittivity": 3.38, "refractive_index": 1.84, "principal_refractive_indices": [1.766, 1.872, 1.876], "birefringence": 0.11, "reflectance_below_the_gap": 0.087, "electronic_polarisability_Å3_per_formula_unit": 9.46, "electronic_permittivity_tensor": [[3.52, 0, 0], [0, 3.5, 0.02], [0, 0.02, 3.12]], "born_charges_e": [{"site": "Fe", "mean": 2.46, "tensor": [[2.39, -0.05, -0.07], [0.02, 2.31, -0.06], [-0.06, -0.05, 2.66]]}, {"site": "Ge", "mean": 4.21, "tensor": [[4.37, 0.2, -0.01], [-0.22, 4.39, 0.02], [0, 0.01, 3.86]]}, {"site": "B", "mean": 2.3, "tensor": [[2.95, -0.17, -0.01], [0.18, 2.93, 0.01], [-0.01, 0, 1.01]]}, {"site": "O1", "mean": -1.89, "tensor": [[-1.76, -0.26, 0.32], [-0.32, -2.47, -0.26], [0.25, -0.24, -1.43]]}, {"site": "O2", "mean": -1.88, "tensor": [[-2.58, -0.14, 0.09], [-0.18, -1.65, 0.4], [0.11, 0.33, -1.42]]}, {"site": "O3", "mean": -1.86, "tensor": [[-1.99, 0.5, -0.36], [0.42, -2.16, -0.12], [-0.32, -0.06, -1.43]]}]}, "structure": {"cell": {"a": 4.593, "b": 4.599, "c": 5.547, "alpha": 90.24, "beta": 114.19, "gamma": 119.76}, "sites": [["Fe", "1a", 0, 0, 0], ["Ge", "1g", 0, 0.5, 0.5], ["B", "2i", 0.48, 0.2399, 0.7214], ["O", "2i", 0.1995, 0.9318, 0.7286], ["O", "2i", 0.2049, 0.7321, 0.273], ["O", "2i", 0.4559, 0.526, 0.727]], "relaxed_in": "r²SCAN+U (U = 2.5 eV on Fe)", "starting_structure": "a calculated one from the Alexandria database"}, "ground_state": {"method": "r²SCAN+U", "program": "dft", "energy_above_hull_meV_per_atom": 0, "magnetic_order": "antiferromagnetic"}, "notes_on_the_results": {"notes": ["The remaining notes are on the crystal's structure and ground state.", "The crystal's relaxation began in space group R-3 with 10 atoms in the primitive cell, and didn't keep that symmetry."]}, "run_times": {"this_property": ["HSE06 single point (20 atoms, 18 k-points, spin-polarised): 3.8 min on 16 vCPUs (AMD EPYC).", "HSE06 DFPT permittivity and Born charges with their ground state (20 atoms, 18 k-points, further k-points of its own for the field's response, spin-polarised): 2.9 min on 16 vCPUs (AMD EPYC).", "Together these used 1.8 vCPU-hours."]}}